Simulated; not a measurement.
{"material": "amorphous Mo₅₈N₃₃Ti₉", "family": "amorphous metals", "design": {"base": "Mo", "second": "Ti", "second_percent": 9, "third": "N", "third_percent": 33, "fourth": null, "fourth_percent": 0}, "nominal_atomic_percent": {"Mo": 58.0, "N": 33.0, "Ti": 9.0}, "method": "One cell of this glass, which learned potentials quenched from the melt and DFT then relaxed. One cell's values scatter about the glass's. Where there is nitrogen, springs keep its atoms from pairing while a cell is hot, so a real melt might lose that nitrogen as gas. So fast a quench leaves more disorder than a real glass has, and the composition may really crystallise or unmix. VASP then calculated the cells in r²SCAN at one k-point, without spin. A cell counts as relaxed if no force is over 0.15 eV/Å. For the moduli, our DFT code relaxed the atoms of this cell further, to a tolerance of 0.01 eV/Å, in r²SCAN at one k-point, at VASP's volume and with spin treated as in VASP. No atom moved by more than 0.04 Å. Our DFT code then relaxed the atoms again under each of six strains, at ±1%. A cell gives no moduli if an atom then moves by over 0.15 Å. One k-point is coarse for a metal, so a finer mesh could move the moduli either way. The moduli are Voigt's averages, an upper bound. Neighbours are counted within the mean of their solid-angle shells (but within 0.4 Å of the sum of their covalent radii for a pair with N), and their means are over the atoms. The mean bond length averages each kind of bond's median. The formation energy is from the elements' crystals and molecules, whose runs had their own cutoff and k-meshes, with no correction.", "check_against_measurements": {"summary": "Against measurements on amorphous metals, this method's mean error, and its root-mean-square error in a change, were: density 3% high and 9% (31 cases); Young's modulus 9% low and 17% (58 cases, and 2 with no value). Over amorphous materials of all sorts, they were 1% high and 2% for 50 bond lengths, and 1% high and 13% for 53 coordination numbers. No formation energy or thermal conductivity was compared. Magnetisations were compared almost only for alloys rich in Fe, Co and Ni. The spins start parallel, so a dilute alloy can keep a moment here and really be no ferromagnet, as Co₄₅Y₅₅ did, with 0.12 T. Moduli for which DFT relaxed the atoms under strain, as here, weren't compared with measurements. In those that were, a learned potential proposed how the atoms shift, which relaxes them less fully, and so gives stiffer values. So this record's method is probably further below measured moduli, on average, than that comparison shows.", "properties": {"density": {"bar": "missed, with an error in a change of 9%, against a bar of 5.5% and 80% for predicting no change", "least_change_taken_as_resolved": "10%"}, "Young's modulus": {"bar": "unchecked", "least_change_taken_as_resolved": "22%"}}}, "atoms_in_the_cell": {"Mo": 57, "N": 32, "Ti": 9}, "density_g_per_cm3": 8.417, "youngs_modulus_gpa": 189.788, "mean_coordination": 10.02, "mean_bond_length_angstrom": 2.618, "formation_energy_ev_per_atom": -0.303, "bulk_modulus_gpa": 230.794, "shear_modulus_gpa": 69.624, "failures": [], "structure_from_the_learned_potential": {"cubic_cell_side_angstrom": 10.761, "positions_angstrom": {"Mo": [[8.691, 3.844, 10.14], [0.718, 5.186, 1.056], [1.045, 8.669, 8.731], [5.003, 4.414, 3.024], [5.831, 7.617, 6.257], [4.321, 0.024, 2.352], [3.599, 1.291, 10.657], [3.787, 10.196, 5.45], [9.808, 9.771, 0.478], [9.346, 10.706, 6.461], [10.751, 3.75, 3.173], [5.088, 8.183, 1.856], [0.073, 0.21, 3.91], [1.245, 4.234, 8.281], [10.19, 1.864, 8.279], [6.215, 5.33, 0.272], [2.93, 9.225, 0.26], [2.185, 9.037, 3.121], [6.594, 4.829, 6.114], [8.689, 8.017, 6.403], [10.026, 6.95, 10.26], [4.004, 4.186, 9.928], [1.515, 0.544, 1.689], [0.808, 8.074, 1.184], [10.543, 6.422, 7.709], [2.586, 1.642, 4.207], [3.939, 9.502, 8.161], [5.225, 5.825, 8.121], [0.985, 5.197, 5.668], [2.969, 7.008, 7.152], [6.372, 3.388, 8.624], [2.068, 6.32, 9.846], [10.375, 2.597, 5.688], [3.076, 6.488, 1.706], [6.658, 10.258, 6.44], [1.211, 0.234, 9.656], [0.512, 2.732, 10.542], [7.832, 6.156, 8.591], [2.385, 4.547, 3.571], [8.081, 0.687, 4.119], [2.421, 1.982, 8.176], [4.698, 7.332, 10.152], [5.476, 1.714, 4.686], [1.137, 8.284, 5.753], [7.525, 7.87, 0.42], [2.785, 3.459, 1.343], [0.526, 6.704, 3.452], [6.117, 9.531, 4.043], [6.476, 8.48, 8.502], [9.203, 4.204, 7.508], [7.514, 2.177, 6.439], [4.88, 1.3, 7.237], [9.06, 9.05, 8.811], [1.247, 0.1, 6.764], [5.418, 10.03, 10.434], [6.532, 2.782, 0.967], [9.005, 5.6, 1.799]], "N": [[9.747, 2.031, 3.789], [1.281, 3.273, 4.805], [4.155, 9.078, 3.627], [7.105, 8.518, 2.442], [7.508, 2.234, 10.036], [4.841, 3.896, 1.081], [10.435, 6.927, 5.612], [8.217, 5.915, 10.614], [1.7, 10.106, 4.841], [3.173, 5.176, 8.219], [7.579, 1.822, 2.357], [7.379, 6.671, 5.33], [4.575, 5.945, 6.014], [9.217, 10.514, 2.443], [8.442, 3.801, 5.607], [8.088, 9.555, 4.99], [10.488, 9.161, 7.189], [9.89, 3.687, 1.194], [7.077, 4.638, 2.187], [4.927, 6.432, 2.989], [5.739, 10.544, 8.395], [4.336, 2.363, 9.023], [3.952, 3.247, 4.32], [10.691, 0.837, 0.378], [5.552, 3.101, 6.552], [2.973, 8.005, 9.109], [2.967, 1.269, 6.268], [9.15, 6.799, 3.321], [7.685, 9.841, 10.429], [5.519, 0.954, 0.838], [1.878, 4.279, 10.338], [3.163, 1.638, 2.052]], "Ti": [[7.138, 10.612, 1.677], [7.528, 0.641, 8.92], [6.981, 6.538, 3.301], [3.675, 7.02, 4.418], [3.685, 4.199, 6.215], [8.997, 8.745, 3.263], [9.529, 1.685, 1.776], [7.809, 3.416, 3.633], [9.115, 5.593, 4.938]]}}, "structure_relaxed_by_dft": {"cubic_cell_side_angstrom": 10.779, "positions_angstrom": {"Mo": [[8.687, 3.719, 10.158], [0.768, 5.234, 1.135], [1.04, 8.657, 8.774], [5.032, 4.568, 3.0], [5.695, 7.724, 6.179], [4.356, 0.026, 2.252], [3.625, 1.259, 10.574], [3.764, 10.101, 5.404], [9.892, 9.846, 0.503], [9.344, 10.609, 6.423], [10.616, 3.806, 3.27], [5.184, 8.194, 1.854], [0.07, 0.195, 4.005], [1.311, 4.183, 8.109], [10.203, 1.686, 8.205], [6.206, 5.271, 0.322], [2.97, 9.197, 0.199], [2.255, 9.048, 3.184], [6.527, 4.964, 6.19], [8.609, 8.053, 6.475], [10.014, 6.974, 10.327], [3.99, 4.342, 9.981], [1.585, 0.502, 1.744], [0.837, 8.113, 1.2], [10.522, 6.31, 7.802], [2.551, 1.804, 4.017], [3.847, 9.556, 8.171], [5.226, 5.927, 8.139], [0.89, 5.218, 5.639], [2.938, 7.065, 7.199], [6.292, 3.421, 8.563], [2.048, 6.265, 9.795], [10.756, 2.273, 5.837], [3.27, 6.445, 1.658], [6.649, 10.317, 6.445], [1.275, 0.197, 9.748], [0.346, 2.775, 10.422], [7.815, 6.086, 8.747], [2.375, 4.563, 3.541], [8.08, 0.754, 4.102], [2.448, 1.916, 8.012], [4.709, 7.358, 10.272], [5.2, 1.686, 4.853], [1.04, 8.185, 5.774], [7.527, 7.927, 0.402], [2.829, 3.465, 1.305], [0.528, 6.748, 3.341], [6.145, 9.611, 4.009], [6.529, 8.41, 8.444], [9.201, 4.093, 7.424], [7.616, 2.193, 6.427], [4.91, 1.314, 7.352], [9.123, 9.024, 8.869], [1.358, 10.726, 6.801], [5.516, 10.035, 10.395], [6.569, 2.7, 0.979], [8.996, 5.601, 1.839]], "N": [[9.811, 2.034, 3.911], [1.254, 3.35, 4.716], [4.208, 9.191, 3.553], [7.159, 8.582, 2.438], [7.316, 2.27, 9.965], [4.901, 3.769, 1.112], [10.306, 6.888, 5.863], [8.23, 5.92, 10.699], [1.643, 9.933, 4.895], [3.134, 5.183, 8.22], [7.67, 1.827, 2.345], [7.3, 6.785, 5.331], [4.491, 6.035, 6.068], [9.254, 10.529, 2.453], [8.22, 3.958, 5.588], [8.04, 9.636, 5.023], [10.535, 9.215, 7.272], [9.974, 3.739, 1.22], [7.061, 4.695, 2.198], [4.942, 6.523, 3.134], [5.754, 10.488, 8.38], [4.313, 2.437, 9.08], [3.981, 3.402, 4.313], [0.044, 0.901, 0.453], [5.582, 3.106, 6.482], [3.009, 7.991, 9.178], [3.183, 1.217, 6.019], [9.228, 6.884, 3.348], [7.775, 9.903, 10.387], [5.589, 0.918, 0.774], [1.792, 4.219, 10.412], [3.214, 1.645, 2.011]], "Ti": [[7.232, 10.605, 1.621], [7.621, 0.656, 8.92], [7.025, 6.631, 3.266], [3.494, 6.839, 4.441], [3.757, 4.172, 6.24], [8.951, 8.825, 3.381], [9.637, 1.72, 1.858], [7.788, 3.46, 3.647], [9.024, 5.673, 4.968]]}}, "run_times": ["tight r²SCAN relaxation in our DFT code, 6 runs (98 to 102 atoms): 30 to 39 s each on 16 vCPUs (AMD EPYC).", "r²SCAN relaxations in our DFT code at a strain of each sign, 12 runs (98 to 102 atoms): 54 to 154 s each on 16 vCPUs (AMD EPYC, Intel Xeon)."]}